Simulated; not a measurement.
{"formula": "Sr5Si6", "space_group": "Cmmm", "property": "orbital make-up of the electronic states", "method": {"name": "r²SCAN, with Löwdin's projections of the states", "program": "our DFT code", "known_error": "In our tests on 61 crystals, our DFT code and VASP agreed within 0.05 eV on a centre and 1 point on a share nine times in ten, but another choice of orbitals often changes a share by 10 to 60% of itself, and typically moves a centre by 0.1 eV, or by 0.3 for an early metal's d and 0.7 for a metal's p."}, "notes": ["Our DFT code projects the states on free atoms' orbitals, made orthogonal by Löwdin's method, and our own script averages over energy, so counts and shares are approximate.", "A shell's centre is the mean energy of the middle 80% of its filled states, over all its element's atoms, and its marks are the means around their 10% and 90% points. Its count includes its share of the bonds, so a formally empty shell has one too.", "Energies are from the Fermi level, and states are counted down to −17 eV. A shell may have gaps between its marks, so its centre is a mean and needn't be a level. Weight in a distant band can pull a mark far out, and the centre too.", "Densities of states are of both spins, and are converged to about 5%, except beside narrow peaks and in dips. Those at the Fermi level are averaged over about 0.1 eV, so beside a steep edge they take in its tail.", "The rest of the states lies in shells that aren't named, such as most elements' outer s, or in no orbital, as between the atoms. Most metals' empty p shells aren't projected on, so their neighbours' counts and shares take in part of that weight.", "The empty d shell of Sr is projected on for the shares, and not for the counts.", "The d shell of Sr is wide enough to take in part of the neighbours' states, so its weight at the Fermi level can be too high."], "structure": {"cell": {"a": 4.03, "b": 29.849, "c": 4.807}, "sites": [["Sr", "2a", 0, 0, 0], ["Sr", "4i", 0, 0.3869, 0], ["Sr", "4j", 0, 0.197, 0.5], ["Si", "4i", 0, 0.2742, 0], ["Si", "4j", 0, 0.0853, 0.5], ["Si", "4j", 0, 0.4594, 0.5]], "relaxed_in": "r²SCAN", "starting_structure": "a calculated one from the Alexandria database"}, "values": {"filled_shells": {"Si 3p": {"electrons_per_atom": 3.5, "centre_eV": -2.98, "lower_mark_eV": -6.9, "upper_mark_eV": -1.0}}, "states_at_the_fermi_level_per_eV_per_atom": 0.49, "mean_states_per_eV_per_atom_in_ranges_from_the_fermi_level": {"−1.5 to 0 eV": 0.32, "−0.3 to 0 eV": 0.37, "0 to 0.3 eV": 0.51, "0 to 1.5 eV": 0.53}, "shares_at_the_fermi_level_percent": {"Sr 4d": 54, "Si 3p": 31, "the rest": 15}, "states_at_the_fermi_level_per_eV_per_atom_of_its_element": {"Sr 4d": 0.58, "Si 3p": 0.28}}, "ground_state": {"method": "r²SCAN", "program": "our DFT code", "energy_above_hull_meV_per_atom": 10, "magnetic_order": "none"}, "notes_on_the_results": {"notes": ["Within 1.5 eV of the Fermi level the density of states, per eV and atom and averaged over about 0.1 eV, is highest (0.68) at +0.60 eV. Within 1.5 eV of the Fermi level it is lowest (0.25) at −0.50 eV."]}, "run_times": {"this_property": ["Our DFT code, r²SCAN single point with density of states, 2 runs (11 atoms, 648 k-points, 4,046-point k-mesh for the density of states): 59 s each on 16 vCPUs (AMD EPYC).", "Of these, the runs added for the analysis of the shells (methods run: r²SCAN) used 16 vCPU-minutes.", "Of these, the runs added for the analysis of the Fermi level (methods run: r²SCAN) used 16 vCPU-minutes.", "A calculation may also rest on runs that weren't added for it."]}}